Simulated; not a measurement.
{"formula": "Tl2VF4", "space_group": "I4/mmm", "property": "phonon spectrum", "method": {"name": "harmonic phonons by finite displacements in r²SCAN+U", "program": "Our DFT code for the forces and phonopy 4.13 for the interpolation, with our own scripts for the force constants and sums", "known_error": "In our tests of r²SCAN, 11 of 136 crystals with a measured structure had an imaginary mode, and in 7 crystals whose lowest mode was at 20i to 73i cm⁻¹, VASP's lay within 9 cm⁻¹ of it."}, "notes": ["The force constants are from frozen waves at 5 distinct wavevectors, on a superlattice that is at least 8 Å across.", "Its magnetic state has less symmetry than its space group, as has any distortion that comes with it, which can split modes, and where it makes two kinds of one named point, the softer is listed.", "The LO–TO splitting is from Born charges and ε∞ found by perturbation theory in our DFT code with PBEsol+U, on the crystal as relaxed in PBEsol+U, with a U of 2.4 eV on V, so the longitudinal modes and the highest frequency are less sure than the rest.", "The optical frequencies at Γ are without the shift of the longitudinal modes.", "The zone's boundary is listed only where a wave doubles the cell.", "The dispersion's lines are in the reciprocal axes of the conventional cell, and run from Γ up to the wave that doubles the primitive cell. A point with * is interpolated, which is least sure for the lowest branches, and can make a real mode imaginary. At ζ = 0 the longitudinal modes have their shift for that direction. On a superlattice under 10 Å across, a low mode with * can be off by half or more, as one was in our test of HfVGe. The moments make some equivalent directions unlike. Each line is only one of those, and its indices don't say which.", "A negative frequency is an imaginary one.", "Wavevectors q are in the reciprocal axes of the conventional cell.", "The vibrations are calculated without spin–orbit coupling, which can shift them with such heavy atoms.", "The remaining notes are on the crystal's structure and ground state.", "In our tests on five chlorides and bromides, the gap in r²SCAN with a U was up to 1.5 eV too narrow. We have tested no fluoride, whose gap may be several eV too narrow.", "With spin–orbit coupling a gap in r²SCAN+U is usually too narrow, so it needn't be nearer the real one than the gap without.", "r²SCAN+U can choose the wrong magnetic order, or give one to a crystal that really has none."], "caution": "Some of these results are doubtful; see the notes after them.", "values": {"has_imaginary_modes": true, "most_imaginary_frequency_cm-1": -23, "most_imaginary_at": "q = (1/2, 1/2, 0)", "highest_frequency_cm-1": 509, "optical_frequencies_at_gamma_cm-1": [34, 34, 53, 53, 66, 66, 71, 78, 147, 147, 178, 185, 185, 227, 339, 381, 470, 470], "highest_longitudinal_frequency_at_gamma_cm-1": 504, "frequencies_at_zone_boundary_cm-1": {"q = (1/2, 1/2, 0)": [-23, 25, 42, 45, 48, 50, 52, 53, 57, 90, 102, 124, 127, 140, 171, 308, 308, 330, 383, 438, 509], "q = (0, 0, 1)": [-10, -10, 26, 26, 44, 44, 52, 70, 81, 81, 113, 145, 145, 179, 184, 185, 210, 372, 423, 470, 470], "q = (1/2, 0, 1/2)": [29, 29, 40, 42, 56, 70, 72, 97, 109, 113, 122, 161, 176, 178, 196, 204, 324, 335, 384, 469, 485]}, "dispersion_cm-1": {"(ζ, 0, 0)": {"ζ = 0": [0, 0, 0, 34, 34, 53, 66, 66, 71, 78, 109, 147, 157, 178, 185, 223, 227, 339, 381, 470, 504], "ζ = 1/4*": [19, 22, 33, 36, 53, 63, 64, 71, 92, 114, 145, 159, 173, 174, 174, 219, 259, 340, 381, 469, 498], "ζ = 1/2*": [29, 29, 37, 47, 54, 70, 71, 96, 112, 115, 121, 160, 176, 184, 186, 208, 316, 344, 382, 469, 485], "ζ = 3/4*": [26, 29, 34, 42, 58, 62, 67, 76, 96, 129, 134, 147, 158, 171, 184, 206, 250, 345, 398, 469, 490], "ζ = 1": [-10, -10, 26, 26, 44, 44, 52, 70, 81, 81, 113, 145, 145, 179, 184, 185, 210, 372, 423, 470, 470]}, "(ζ, ζ, 0)": {"ζ = 0": [0, 0, 0, 34, 34, 53, 66, 66, 71, 78, 109, 147, 157, 178, 185, 223, 227, 339, 381, 470, 504], "ζ = 1/8*": [-17, 28, 33, 39, 42, 62, 65, 93, 95, 114, 137, 153, 161, 178, 196, 226, 232, 340, 381, 465, 504], "ζ = 1/4*": [18, 34, 39, 45, 51, 61, 70, 106, 111, 132, 150, 158, 172, 178, 213, 241, 254, 342, 381, 455, 504], "ζ = 3/8*": [35, 41, 42, 45, 48, 57, 71, 73, 79, 120, 130, 132, 142, 174, 175, 287, 289, 337, 382, 444, 507], "ζ = 1/2": [-23, 25, 42, 45, 48, 50, 52, 53, 57, 90, 102, 124, 127, 140, 171, 308, 308, 330, 383, 438, 509]}, "(0, 0, ζ)": {"ζ = 0": [0, 0, 0, 34, 34, 53, 53, 66, 66, 71, 138, 147, 147, 178, 185, 185, 230, 339, 441, 470, 470], "ζ = 1/4*": [-5, -5, 18, 34, 34, 50, 50, 69, 70, 70, 136, 147, 147, 178, 185, 185, 226, 344, 439, 470, 470], "ζ = 1/2*": [-9, -9, 32, 32, 35, 46, 46, 69, 75, 75, 128, 146, 146, 179, 184, 185, 219, 355, 433, 470, 470], "ζ = 3/4*": [-10, -10, 28, 28, 44, 44, 48, 69, 79, 79, 118, 145, 145, 179, 184, 185, 213, 366, 426, 470, 470], "ζ = 5/6*": [-10, -10, 27, 27, 44, 44, 50, 69, 80, 80, 116, 145, 145, 179, 184, 185, 211, 369, 424, 470, 470], "ζ = 1": [-10, -10, 26, 26, 44, 44, 52, 70, 81, 81, 113, 145, 145, 179, 184, 185, 210, 372, 423, 470, 470]}}, "density_of_states": {"bin_width_cm-1": 40, "percent_of_modes": [14, 22, 11, 12, 12, 4, 2, 3, 5, 4, 1, 5, 5], "percent_imaginary": 0.1}, "mean_frequency_cm-1": null, "zero_point_energy_meV_per_atom": null, "vibrational_entropy_J_per_K_mol_atoms": null, "isochoric_heat_capacity_J_per_K_mol_atoms": null}, "structure": {"cell": {"a": 4.147, "c": 13.941}, "sites": [["Tl", "4e", 0, 0, 0.3498], ["V", "2a", 0, 0, 0], ["F", "4c", 0, 0.5, 0], ["F", "4e", 0, 0, 0.1492]], "relaxed_in": "r²SCAN+U (U = 1 eV on V)", "starting_structure": "a calculated one from the Alexandria database"}, "ground_state": {"method": "r²SCAN+U", "program": "our DFT code", "energy_above_hull_meV_per_atom": 31, "magnetic_order": "antiferromagnetic"}, "notes_on_the_results": {"notes": ["There are imaginary modes at 3 of the 5 wavevectors that were calculated. The lowest calculated mode is 23i cm⁻¹ at q = (1/2, 1/2, 0). It has 82% of its kinetic energy on F and 18% on Tl, and moves the atoms mostly perpendicular to c. F moves furthest. So the crystal would probably distort at 0 K, unless zero-point motion prevents it. Heat can make such a structure stable, which harmonic phonons can't show.", "The sums over the modes don't count as values, since they need every mode to be real. With every imaginary mode, which is 0.1% of all, taken as a real one of the same size, the sums over the zone give a mean frequency of 171 cm⁻¹, a zero-point energy of 31.7 meV per atom, and at 298 K an entropy of 40.0 and a heat capacity of 22.9 J/(K·mol of atoms). The lowest gap in the spectrum runs from 372 to 380 cm⁻¹.", "The forces are those of its calculated antiferromagnetic order at 0 K."]}, "run_times": {"this_property": ["Our DFT code, r²SCAN+U single point, 36 runs (spin-polarised): from 28 s (14 atoms, 256 k-points) to 4.0 min (28 atoms, 128 k-points) on 16 vCPUs, summing to 45 min.", "Our DFT code, PBEsol+U single point, 2 runs (14 atoms, spin-polarised): 6 s (36 k-points) and 11 s (192 k-points) on 4 vCPUs (AMD EPYC).", "Our DFT code, PBEsol+U relaxation, 2 runs (14 atoms, spin-polarised): 8 s (160 k-points, 2 steps) and 12 s (96 k-points, 6 steps) on 16 vCPUs (AMD EPYC).", "Our DFT code, PBEsol+U single point with band energies, 2 runs (14 atoms, 160 k-points, spin-polarised): 7 s (bands at 32 k-points) and 20 s (bands at 116 k-points) on 16 vCPUs.", "Our DFT code, PBEsol+U DFPT permittivity and Born charges with their ground state (14 atoms, 120 k-points, further k-points of its own for the field's response, spin-polarised): 30 s on 16 vCPUs (AMD EPYC).", "phonopy, phonon spectrum and thermal properties from given force constants (7 atoms): 2 s on 4 vCPUs (Intel Xeon).", "phonopy, phonon density of states from given force constants (7 atoms): 2 s on 4 vCPUs (Intel Xeon).", "phonopy, phonon dispersion from given force constants (7 atoms): 2 s on 4 vCPUs (Intel Xeon).", "Together these used 12 vCPU-hours."]}}